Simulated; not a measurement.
{"formula": "Co2FeAl", "space_group": "P4/mmm", "property": "relaxed structure and formation energy", "method": {"name": "r²SCAN", "program": "dft", "known_error": "On magnetic metals in our tests, it missed measured formation enthalpies by 0.08 eV per atom and volumes by 2% on average. Its competing phases and elements may have used one too. Put on one zero, their energies agreed within 0.13 meV per atom in nine of ten, but about one magnetic run in fifty ended in another state."}, "notes": ["A learned potential took the relaxation's first steps, and DFT finished it. No distortion of lower symmetry was looked for, except any that an order of spins or orbitals brings, so the crystal may be unstable against one.", "The hull is built from a list of measured and predicted phases of these elements, in the same method. Most of those were relaxed by a learned potential and then loosely by DFT, which in a few left the potential's cell as it was.", "In our tests the cohesive energies of 22 transition metals missed by 0.4 eV per atom on average, and a compound carries its elements' errors in proportion.", "The states at the Fermi level are averaged over about 0.1 eV.", "r²SCAN puts the magnetic metals Cr, Fe and Co too low in energy beside many of their compounds, so one that has been made can seem unstable, most of all where that element is among its competing phases. In our tests, the formation energies of CoSb, Co₂P, Zr₂Co, HfCo₂, FeGe, FeSi and Cr₃Si lay about 0.1 to 0.2 eV per atom above measured ones, but those of Pt's alloys with Cr or Fe (CrPt₃, FePt, FePt₃ and Fe₃Pt) lay about as far below.", "r²SCAN can give a metal moments that are too large, or that the real one lacks, and can choose the wrong order."], "values": {"formation_energy_eV_per_atom": -0.36, "energy_above_hull_meV_per_atom": 34, "cohesive_energy_eV_per_atom": 4.79, "band_gap_eV": 0.0, "states_at_fermi_level_per_eV_per_atom": 0.22, "unenhanced_sommerfeld_coefficient_mJ_per_K2_per_mol_of_atoms": 0.51, "density_g_per_cm3": 7.3, "volume_Å3_per_atom": 11.41, "magnetic_order": "ferromagnetic", "kind_of_order_is_decided_in_this_method": true, "net_moment_μB_per_formula_unit": 5.15, "dimensions_of_bonding": 3, "is_polar": false, "nearest_neighbours_Å": {"Co–Fe": 2.43, "Co–Al": 2.49}, "neighbours": {"Co": "4 Fe at 2.43 Å, 4 Al at 2.49 Å and 6 Co (1 at 2.72, 4 at 2.84 and 1 at 2.93 Å)", "Fe": "8 Co at 2.43 Å, 2 Al at 2.82 Å and 4 Fe at 2.84 Å", "Al": "8 Co at 2.49 Å, 2 Fe at 2.82 Å and 4 Al at 2.84 Å"}, "lowest_mixture_of_other_formulas": [{"formula": "Fe3Co4Al", "space_group": "P4/mmm", "share_of_atoms": 0.667, "formation_energy_eV_per_atom": -0.31, "structure_is_from": "Alexandria"}, {"formula": "CoAl", "space_group": "Pm-3m", "share_of_atoms": 0.333, "formation_energy_eV_per_atom": -0.537, "structure_is_from": "the Materials Project"}], "energy_above_that_mixture_meV_per_atom": 26}, "measured": ["Measured on Co2FeAl (alloy, Pm-3m): formation enthalpy -90 kJ/mol (298 K, high-temperature direct synthesis calorimetry).", "Measured on Co2FeAl (Fm-3m): saturation moment per atom 1.38 μB (at 4.2 or 5 K).", "Measured on FeCo2Al (Fm-3m): saturation moment per atom 1.317 μB.", "Measured on FeCo2Al (Fm-3m): saturation moment per atom 1.35 μB (polycrystal, 4.2 K, SQUID magnetometry)."], "structure": {"cell": {"a": 2.843, "c": 5.649}, "sites": [["Co", "2g", 0, 0, 0.241], ["Fe", "1c", 0.5, 0.5, 0], ["Al", "1d", 0.5, 0.5, 0.5]], "relaxed_in": "r²SCAN", "before_relaxation": {"source": "a calculated one from the Open Quantum Materials Database", "space_group": "P4/mmm", "cell": {"a": 2.854, "c": 5.647}, "sites": [["Co", "2g", 0, 0, 0.2414], ["Fe", "1c", 0.5, 0.5, 0], ["Al", "1d", 0.5, 0.5, 0.5]]}}, "notes_on_the_results": {"notes": ["The formation energy is relative to ferromagnetic fcc Co (lower in r²SCAN than its usual form), ferromagnetic bcc Fe and fcc Al.", "The crystal lies 34 meV per atom above another structure of this formula, one from the Materials Project in space group Fm-3m. That structure has a formation energy of −0.393 eV per atom and 11.3 Å³ per atom, and is listed with 4 atoms in its primitive cell. On its own mesh of k-points, that structure's gap is zero in r²SCAN. The Materials Project or the COD lists a sample in that space group."]}, "run_times": {"relaxation_and_ground_state": ["The learned potential PET-OMat, first guess at the structure, which DFT may not use (4 atoms): 6 s on 4 vCPUs (Intel Xeon).", "r²SCAN single point, 13 runs: from 4 s (4 atoms, 968 k-points, light settings) to 23 s (8 atoms, 512 k-points, spin-polarised, light settings) on 4 vCPUs, summing to 2.6 min.", "r²SCAN single point, 4 runs (spin-polarised): from 4 s (8 atoms, 500 k-points, light settings) to 9 s (16 atoms, 256 k-points, light settings) on 16 vCPUs (AMD EPYC), summing to 28 s.", "r²SCAN relaxation (4 atoms, 810 k-points, spin-polarised, 6 steps): 10 s on 4 vCPUs (AMD EPYC).", "r²SCAN relaxation, 3 runs (spin-polarised): from 7 s (8 atoms, 392 k-points, 6 steps) to 13 s (8 atoms, 400 k-points, 6 steps) on 16 vCPUs (AMD EPYC), summing to 33 s.", "r²SCAN single point, 2 runs (spin-polarised, light settings): 30 s (8 atoms, 484 k-points) and 34 s (4 atoms, 968 k-points) on 4 vCPUs (AMD EPYC).", "r²SCAN single point with band energies (4 atoms, 4,624 k-points, bands at 369 k-points, spin-polarised): 9 s on 16 vCPUs (AMD EPYC).", "Together these used 35 vCPU-minutes."]}}